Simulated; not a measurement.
{"formula": "K3Cd2SbO6", "space_group": "C2/m", "property": "Bader charges", "method": {"name": "r²SCAN, with Bader's analysis of the density", "program": "our DFT code", "known_error": "In our tests on over 100 crystals, our DFT code's and VASP's mean charges of an element differed by 0.01 e in the median, and by about 0.3 e at most, in perchlorates, where our DFT code's match a calculation with all the electrons."}, "notes": ["A Bader charge is not an oxidation state: in a salt it's usually smaller, and in an alloy it also counts how the atoms share the space.", "Our own script averages the atoms' charges, and gives any maximum of the density on a bond between two like atoms of a non-metal or metalloid to those atoms.", "The values leave out spin–orbit coupling.", "The remaining notes are on the crystal's structure and ground state.", "The gap of an oxide of Zn, Cd, In or tetravalent Sn in r²SCAN is often half the real one."], "values": {"mean_charges_e": {"K": 0.82, "Cd": 1.25, "Sb": 2.93, "O": -1.32}, "mean_basin_volumes_Å3": {"K": 17.5, "Cd": 15.1, "Sb": 9.5, "O": 14.0}}, "structure": {"cell": {"a": 5.797, "b": 10.029, "c": 6.353, "beta": 107.64}, "sites": [["K", "2a", 0, 0, 0], ["K", "4g", 0, 0.324, 0], ["Cd", "4h", 0, 0.1659, 0.5], ["Sb", "2d", 0, 0.5, 0.5], ["O", "4i", 0.2735, 0, 0.6895], ["O", "8j", 0.2084, 0.3542, 0.6859]], "relaxed_in": "r²SCAN", "starting_structure": "a calculated one from the Alexandria database"}, "ground_state": {"method": "r²SCAN", "program": "our DFT code", "energy_above_hull_meV_per_atom": 0, "magnetic_order": "none"}, "run_times": {"this_property": ["Our DFT code, r²SCAN single point with Bader charges (12 atoms, 240 k-points): 35 s on 4 vCPUs (Intel Xeon)."]}}